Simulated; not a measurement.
{"formula": "Sr3PtAu2", "space_group": "Cmmm", "property": "plasma frequency and Fermi velocity", "method": {"name": "r²SCAN", "program": "The DFT code and BoltzTraP2 26.3.1", "known_error": "In our tests on 28 metals, its plasma frequencies missed the measured ones by 13% in the median and were mostly too high, most of all in the magnets Fe and FeSn, at 1.7 and 2.6 times the measured."}, "notes": ["BoltzTraP2 interpolated the bands from 793 irreducible k-points. The sums over the Fermi surface are at 300 K, without spin–orbit coupling. The plasma frequency is Drude's, unscreened. All electrons are taken to have one mean free path λ, which isn't calculated. Correlations that make electrons heavier are left out."], "values": {"plasma_frequency_eV": 4.89, "rms_fermi_velocity_1e5_m_per_s": 6.6, "resistivity_times_mean_free_path_1e-16_ohm_m2": 14.6, "lowest_plasma_frequency_eV": 4.71, "highest_plasma_frequency_eV": 5.12, "resistivity_times_mean_free_path_along_best_axis_1e-16_ohm_m2": 13.5, "resistivity_times_mean_free_path_along_worst_axis_1e-16_ohm_m2": 15.4}, "structure": {"cell": {"a": 5.307, "b": 15.916, "c": 7.528}, "sites": [["Sr", "4k", 0, 0, 0.2446], ["Sr", "8n", 0, 0.3301, 0.2402], ["Pt", "4i", 0, 0.1637, 0], ["Au", "2b", 0.5, 0, 0], ["Au", "2c", 0.5, 0, 0.5], ["Au", "4j", 0, 0.1662, 0.5]], "relaxed_in": "r²SCAN", "starting_structure": "a calculated one from the Alexandria database"}, "ground_state": {"method": "r²SCAN", "program": "dft", "energy_above_hull_meV_per_atom": 66, "magnetic_order": "none"}, "notes_on_the_results": {"notes": ["The plasma frequency is 5.12 eV along c, 4.83 along b and 4.71 along a, with a root mean square of 4.89. On their own k-mesh, these sums have 0.56 states per eV and atom at the Fermi level.", "The resistivity times λ is 13.5 × 10⁻¹⁶ Ω m² along c, 15.2 along b and 15.4 along a, with a harmonic mean of 14.6."]}, "run_times": {"this_property": ["r²SCAN single point with band energies, 7 runs (12 atoms, 144 k-points): from 9 s (bands at 50 k-points) to 60 s (bands at 793 k-points) on 16 vCPUs, summing to 3.4 min.", "BoltzTraP2, band interpolation and Boltzmann transport, 4 runs (12 atoms, 7 bands): from 6 s (50 irreducible k-points) to 13 s (793 irreducible k-points) on 4 vCPUs (AMD EPYC), summing to 32 s.", "Together these used 56 vCPU-minutes."]}}